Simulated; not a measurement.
{"material": "Ti₄P₃ on 6H-SiC(000-1)", "family": "contacts to silicon carbide", "design": {"semiconductor": "6H-SiC", "face": "(000-1)", "contact": "Ti4P3"}, "name": "Ti₄P₃ on 6H-SiC(000-1)", "semiconductor": "6H-SiC", "semiconductor_face": "(000-1)", "contact": "Ti4P3", "contact_structure": "relaxed from COD 1539452", "contact_space_group": "I-43d", "spin": "none, so any magnetic order is left out", "terminating_element": null, "segregated_element": null, "method": "Periodic cells of alternating semiconductor and contact, each with two interfaces and its own orientation of the contact, which takes the strain. The learned potential PET-MAD chose each cell's endings and arrangement. Our DFT code then relaxed all but the semiconductor's middle in r²SCAN (PAW, 480 eV). A barrier joins r²SCAN's Fermi level to the bulk's HSE06 band edges through the electrostatic potential in that middle, with spin–orbit coupling in the valence edge. It is the named face's, and the interface energy is the mean of that face's and the opposite one's. The interface energy is against the bulk semiconductor and the strained contact, whose strain energy is the learned potential's, at the chemical potentials given, which are in the middle of any range that is left free, and against the pure element for any added atoms. That with no reservoir has each cell at the potentials that favour it least, of those that the two crystals allow. A relaxation has settled once its forces are under 0.12 eV/Å and the next step promises under 0.03 eV, or once they are under 0.35 eV/Å and two steps have gained under 0.03 eV.", "check_against_measurements": {"summary": "This method failed its comparison with measurements on such contacts. Against 8 published barriers of cleanly laid or reacted contacts on bare 6H-SiC, it was 0.39 eV off (root mean square), and 0.18 eV too high on average. Seven more, on oxygen-covered 3C-SiC, were 0.71 eV too low. Over all 15, the difference between two contacts was 0.51 eV off, which is worse than the 0.41 eV of predicting none, and had the right sign in only 12 of 23 pairs that differ by 0.2 eV or more. Most compounds, and interface energies, are unchecked. The calculated gaps are 0.11 to 0.14 eV under the measured ones in Hara's thesis (Kyoto University). So these values are this method's, and aren't known to be a real contact's.", "properties": {}}, "notes": ["with one cell, the barrier is that of the arrangement found, and another search could give a different one", "on this polar face the barrier is rough, as the potential's slope in the semiconductor's middle is followed in a straight line to the face", "every interface is clean and at 0 K; the search lets the outer 3 to 4 Å of each crystal mix, which for a reactive metal can take up most or all of the contact, as that may be only 11 Å thick", "the search is short and can miss the lowest arrangement, and the barriers have no image lowering or band bending", "the k-mesh is shifted to leave out the zone's centre, so states at a band's very edge aren't sampled; a negative barrier means that the Fermi level lies in the band, and its size is rough", "VASP supplied the band edges' small steps from the k-mesh to the true extrema, and the spin–orbit shift", "the search could add or remove outer atoms, so the element that meets the contact needn't be the one that usually ends this face"], "electron_barrier_eV": 0.97, "hole_barrier_eV": 1.94, "hse06_band_gap_eV": 2.91, "interface_energy_J_per_m2": 2.03, "interface_energy_with_no_reservoir_J_per_m2": 2.03, "values_are": "means over the cells", "cells_without_a_result": 0, "barrier_standard_error_eV": 0.27, "barrier_standard_error_is": "from the 0.27 eV by which such a contact's cells usually scatter", "chemical_potentials_against_the_elements_eV": {"Si": -0.36, "C": -0.36, "Ti": -1.1, "P": -1.47}, "cells": [{"contact_face": "(211)", "contact_strains_percent": [1.7, -4.1], "area_angstrom2": 65.6, "formula": "C72P24Si72Ti32", "electron_barrier_eV": 0.97, "hole_barrier_eV": 1.94, "interface_energy_J_per_m2": 2.03, "rough_electron_barrier_at_the_opposite_face_eV": 0.79, "k_mesh": [4, 4, 1], "largest_force_eV_per_angstrom": 0.076, "relaxation_settled": true, "thickest_mixed_layer_angstrom": 0.0, "contact_atoms": 56, "contact_atoms_over_3.6_angstrom_from_the_semiconductors": 37, "structure_from_the_learned_potential": {"lattice_angstrom": [[6.153, 0.0, 0.0], [0.0, 10.658, 0.0], [-0.786, -4.288, 35.401]], "species": ["P", "P", "Ti", "Ti", "Ti", "Ti", "Ti", "Ti", "P", "P", "Ti", "P", "P", "Ti", "P", "P", "Si", "Si", "Si", "Si", "Si", "Si", "Si", "Si", "C", "C", "C", "C", "C", "C", "C", "C", "Si", "Si", "Si", "Si", "Si", "Si", "Si", "Si", "C", "C", "C", "C", "C", "C", "C", "C", "Si", "Si", "Si", "Si", "Si", "Si", "Si", "Si", "C", "C", "C", "C", "C", "C", "C", "C", "Si", "Si", "Si", "Si", "Si", "Si", "Si", "Si", "C", "C", "C", "C", "C", "C", "C", "C", "Si", "Si", "Si", "Si", "Si", "Si", "Si", "Si", "C", "C", "C", "C", "C", "C", "C", "C", "Si", "Si", "Si", "Si", "Si", "Si", "Si", "Si", "C", "C", "C", "C", "C", "C", "C", "C", "Si", "Si", "Si", "Si", "Si", "Si", "Si", "Si", "C", "C", "C", "C", "C", "C", "C", "C", "Si", "Si", "Si", "Si", "Si", "Si", "Si", "Si", "C", "C", "C", "C", "C", "C", "C", "C", "Si", "Si", "Si", "Si", "Si", "Si", "Si", "Si", "C", "C", "C", "C", "C", "C", "C", "C", "Ti", "Ti", "Ti", "Ti", "Ti", "Ti", "P", "P", "P", "P", "Ti", "Ti", "P", "P", "Ti", "Ti", "Ti", "Ti", "Ti", "Ti", "P", "P", "Ti", "Ti", "P", "P", "P", "P", "Ti", "Ti", "Ti", "Ti", "Ti", "Ti", "P", "P", "Ti", "Ti", "P", "P"], "cartesian_positions_angstrom": [[0.427, 10.043, -15.241], [3.559, 2.045, -15.224], [2.305, 8.738, -14.471], [5.44, 3.421, -14.397], [1.299, 1.396, -14.226], [4.318, 10.606, -14.113], [3.196, 6.067, -13.727], [0.115, 6.241, -13.44], [4.499, 8.134, -13.305], [1.474, 4.162, -12.89], [3.377, 2.562, -12.792], [5.653, 1.458, -12.561], [2.469, 0.135, -12.509], [0.227, 9.407, -12.484], [4.668, 4.672, -12.453], [1.876, 7.575, -12.336], [0.026, 7.069, -10.505], [1.522, 4.383, -10.45], [4.672, 9.796, -10.433], [3.003, 7.135, -10.366], [3.067, 1.729, -10.369], [1.651, 9.859, -10.359], [6.097, 1.735, -10.348], [4.608, 4.452, -10.303], [0.073, 8.877, -9.875], [4.591, 6.264, -9.812], [3.063, 3.547, -9.776], [6.145, 3.531, -9.782], [1.514, 6.155, -9.783], [3.14, 8.903, -9.773], [1.512, 0.931, -9.701], [4.593, 0.859, -9.696], [0.023, 8.886, -7.915], [4.612, 6.241, -7.889], [1.53, 6.197, -7.882], [3.067, 3.551, -7.863], [3.1, 8.893, -7.871], [6.153, 3.547, -7.862], [4.605, 0.876, -7.832], [1.528, 0.9, -7.831], [1.551, 7.987, -7.288], [3.08, 5.335, -7.266], [4.638, 8.007, -7.271], [6.14, 5.329, -7.267], [4.611, 2.666, -7.249], [6.152, 10.645, -7.244], [1.534, 2.676, -7.231], [3.066, 10.657, -7.23], [6.15, 5.33, -5.355], [1.542, 7.992, -5.365], [0.001, -0.007, -5.344], [1.538, 2.67, -5.336], [3.079, 5.332, -5.356], [4.625, 7.997, -5.357], [3.074, 10.656, -5.338], [4.615, 2.666, -5.345], [4.615, 6.22, -4.73], [6.16, 8.877, -4.725], [4.615, 0.887, -4.723], [6.151, 3.556, -4.722], [1.538, 6.217, -4.733], [3.08, 8.877, -4.729], [1.536, 0.89, -4.72], [3.078, 3.557, -4.722], [4.615, 6.217, -2.831], [6.153, 8.882, -2.831], [4.615, 0.888, -2.831], [6.153, 3.553, -2.831], [1.538, 6.217, -2.831], [3.077, 8.882, -2.831], [1.538, 0.888, -2.831], [3.077, 3.553, -2.831], [3.077, 7.105, -2.204], [4.615, 9.77, -2.204], [3.077, 1.776, -2.204], [4.615, 4.441, -2.204], [6.153, 7.105, -2.204], [1.538, 9.77, -2.204], [6.153, 1.776, -2.204], [1.538, 4.441, -2.204], [3.077, 7.105, -0.317], [4.615, 9.77, -0.317], [3.077, 1.776, -0.317], [4.615, 4.441, -0.317], [6.153, 7.105, -0.317], [1.538, 9.77, -0.317], [6.153, 1.776, -0.317], [1.538, 4.441, -0.317], [6.153, 5.329, 0.307], [1.538, 7.993, 0.307], [0.0, 0.0, 0.307], [1.538, 2.664, 0.307], [3.077, 5.329, 0.307], [4.615, 7.993, 0.307], [3.077, 10.658, 0.307], [4.615, 2.664, 0.307], [6.153, 5.329, 2.2], [1.538, 7.993, 2.2], [0.0, 0.0, 2.2], [1.538, 2.664, 2.2], [3.077, 5.329, 2.2], [4.615, 7.993, 2.2], [3.077, 10.658, 2.2], [4.615, 2.664, 2.2], [3.077, 7.105, 2.831], [4.615, 9.77, 2.831], [3.077, 1.776, 2.831], [4.615, 4.441, 2.831], [6.153, 7.105, 2.831], [1.538, 9.77, 2.831], [6.153, 1.776, 2.831], [1.538, 4.441, 2.831], [3.075, 7.1, 4.721], [4.613, 9.767, 4.708], [3.077, 1.774, 4.719], [4.617, 4.442, 4.72], [6.151, 7.101, 4.721], [1.536, 9.768, 4.719], [6.157, 1.775, 4.718], [1.54, 4.439, 4.71], [4.613, 6.214, 5.365], [6.143, 8.882, 5.339], [4.619, 0.881, 5.34], [6.161, 3.555, 5.347], [1.537, 6.205, 5.349], [3.08, 8.881, 5.341], [1.539, 0.887, 5.36], [3.074, 3.555, 5.344], [4.627, 0.875, 7.217], [3.077, 3.558, 7.222], [6.139, 8.877, 7.219], [0.01, 3.562, 7.227], [3.074, 8.874, 7.22], [1.531, 6.207, 7.234], [1.542, 0.884, 7.249], [4.61, 6.214, 7.26], [4.622, 2.659, 7.777], [1.522, 7.991, 7.776], [3.089, -0.004, 7.857], [1.548, 2.667, 7.874], [0.007, 10.647, 7.879], [4.607, 7.99, 7.886], [3.073, 5.323, 7.897], [6.144, 5.329, 7.898], [4.65, 2.676, 9.625], [1.504, 7.982, 9.635], [3.116, 10.622, 9.745], [1.584, 2.718, 9.771], [6.139, 10.608, 9.791], [4.566, 8.022, 9.797], [3.044, 5.32, 9.813], [0.025, 5.329, 9.815], [2.974, 8.85, 10.335], [4.654, 0.934, 10.364], [1.526, 6.288, 10.374], [6.139, 3.526, 10.38], [3.162, 3.522, 10.411], [1.574, 0.88, 10.415], [0.024, 8.836, 10.413], [4.578, 6.231, 10.514], [3.267, 1.726, 11.826], [0.111, 1.841, 11.838], [1.635, 9.763, 11.975], [4.678, 4.372, 11.998], [5.964, 7.305, 12.08], [2.787, 6.973, 12.122], [3.89, 9.022, 12.956], [0.741, 5.178, 12.971], [1.687, 1.092, 13.645], [4.742, 2.441, 13.654], [2.428, 3.663, 13.757], [5.532, 10.532, 13.785], [0.724, 8.479, 13.998], [3.763, 5.723, 14.003], [2.556, 9.756, 14.98], [5.608, 4.409, 14.974], [4.637, 7.751, 15.055], [1.531, 6.443, 15.042], [0.377, 1.761, 15.642], [3.445, 1.764, 15.629], [4.794, 10.443, 16.032], [1.712, 3.742, 16.008], [0.485, 8.99, 16.683], [3.555, 5.192, 16.664], [5.857, 6.408, 16.683], [2.789, 7.782, 16.678], [4.797, 3.086, 17.142], [1.73, 0.428, 17.157], [3.554, 9.724, 18.015], [0.468, 4.467, 17.96], [2.503, 2.498, 18.254], [5.611, 1.008, 18.221], [4.516, 7.109, 18.612], [1.445, 7.085, 18.598], [2.77, 5.093, 18.974], [5.889, 9.079, 19.034], [4.579, 3.656, 19.787], [1.503, 10.538, 19.869], [3.789, 1.091, 19.814], [0.648, 2.389, 19.889]]}, "structure_relaxed_in_r2scan": {"lattice_angstrom": [[6.153, 0.0, 0.0], [0.0, 10.658, 0.0], [-0.773, -4.198, 35.486]], "species": ["P", "P", "Ti", "Ti", "Ti", "Ti", "Ti", "Ti", "P", "P", "Ti", "P", "P", "Ti", "P", "P", "Si", "Si", "Si", "Si", "Si", "Si", "Si", "Si", "C", "C", "C", "C", "C", "C", "C", "C", "Si", "Si", "Si", "Si", "Si", "Si", "Si", "Si", "C", "C", "C", "C", "C", "C", "C", "C", "Si", "Si", "Si", "Si", "Si", "Si", "Si", "Si", "C", "C", "C", "C", "C", "C", "C", "C", "Si", "Si", "Si", "Si", "Si", "Si", "Si", "Si", "C", "C", "C", "C", "C", "C", "C", "C", "Si", "Si", "Si", "Si", "Si", "Si", "Si", "Si", "C", "C", "C", "C", "C", "C", "C", "C", "Si", "Si", "Si", "Si", "Si", "Si", "Si", "Si", "C", "C", "C", "C", "C", "C", "C", "C", "Si", "Si", "Si", "Si", "Si", "Si", "Si", "Si", "C", "C", "C", "C", "C", "C", "C", "C", "Si", "Si", "Si", "Si", "Si", "Si", "Si", "Si", "C", "C", "C", "C", "C", "C", "C", "C", "Si", "Si", "Si", "Si", "Si", "Si", "Si", "Si", "C", "C", "C", "C", "C", "C", "C", "C", "Ti", "Ti", "Ti", "Ti", "Ti", "Ti", "P", "P", "P", "P", "Ti", "Ti", "P", "P", "Ti", "Ti", "Ti", "Ti", "Ti", "Ti", "P", "P", "Ti", "Ti", "P", "P", "P", "P", "Ti", "Ti", "Ti", "Ti", "Ti", "Ti", "P", "P", "Ti", "Ti", "P", "P"], "cartesian_positions_angstrom": [[0.403, 9.923, -15.361], [3.526, 1.955, -15.29], [2.297, 8.684, -14.511], [5.466, 3.346, -14.407], [1.246, 1.206, -14.302], [4.339, 10.544, -14.164], [3.226, 6.021, -13.806], [0.123, 6.251, -13.308], [4.529, 8.071, -13.402], [1.493, 4.154, -12.887], [3.284, 2.434, -12.906], [5.623, 1.406, -12.596], [2.407, -0.003, -12.58], [0.183, 9.288, -12.429], [4.601, 4.613, -12.466], [1.929, 7.543, -12.361], [0.012, 7.054, -10.513], [1.536, 4.403, -10.427], [4.65, 9.8, -10.436], [3.011, 7.139, -10.36], [3.089, 1.8, -10.404], [1.666, 9.851, -10.359], [6.108, 1.731, -10.377], [4.595, 4.457, -10.302], [0.071, 8.888, -9.871], [4.586, 6.26, -9.79], [3.061, 3.579, -9.713], [6.146, 3.535, -9.795], [1.521, 6.175, -9.766], [3.133, 8.899, -9.747], [1.534, 0.934, -9.726], [4.596, 0.875, -9.71], [0.028, 8.896, -7.925], [4.606, 6.247, -7.882], [1.533, 6.206, -7.876], [3.066, 3.568, -7.841], [3.099, 8.9, -7.862], [6.154, 3.549, -7.872], [4.606, 0.884, -7.852], [1.534, 0.909, -7.853], [1.55, 7.994, -7.274], [3.078, 5.346, -7.235], [4.642, 8.014, -7.264], [6.14, 5.332, -7.262], [4.613, 2.669, -7.244], [6.156, 10.656, -7.25], [1.532, 2.677, -7.225], [3.069, 10.665, -7.229], [6.148, 5.331, -5.356], [1.54, 7.995, -5.364], [0.002, -0.004, -5.354], [1.535, 2.671, -5.339], [3.077, 5.338, -5.348], [4.628, 8.002, -5.358], [3.074, 10.662, -5.343], [4.616, 2.669, -5.348], [4.617, 6.225, -4.723], [6.16, 8.884, -4.721], [4.617, 0.89, -4.721], [6.151, 3.559, -4.717], [1.535, 6.221, -4.725], [3.08, 8.881, -4.727], [1.536, 0.892, -4.717], [3.077, 3.559, -4.718], [4.615, 6.217, -2.831], [6.153, 8.882, -2.831], [4.615, 0.888, -2.831], [6.153, 3.553, -2.831], [1.538, 6.217, -2.831], [3.077, 8.882, -2.831], [1.538, 0.888, -2.831], [3.077, 3.553, -2.831], [3.077, 7.105, -2.204], [4.615, 9.77, -2.204], [3.077, 1.776, -2.204], [4.615, 4.441, -2.204], [6.153, 7.105, -2.204], [1.538, 9.77, -2.204], [6.153, 1.776, -2.204], [1.538, 4.441, -2.204], [3.077, 7.105, -0.317], [4.615, 9.77, -0.317], [3.077, 1.776, -0.317], [4.615, 4.441, -0.317], [6.153, 7.105, -0.317], [1.538, 9.77, -0.317], [6.153, 1.776, -0.317], [1.538, 4.441, -0.317], [6.153, 5.329, 0.307], [1.538, 7.993, 0.307], [0.0, 0.0, 0.307], [1.538, 2.664, 0.307], [3.077, 5.329, 0.307], [4.615, 7.993, 0.307], [3.077, 10.658, 0.307], [4.615, 2.664, 0.307], [6.153, 5.329, 2.2], [1.538, 7.993, 2.2], [0.0, 0.0, 2.2], [1.538, 2.664, 2.2], [3.077, 5.329, 2.2], [4.615, 7.993, 2.2], [3.077, 10.658, 2.2], [4.615, 2.664, 2.2], [3.077, 7.105, 2.831], [4.615, 9.77, 2.831], [3.077, 1.776, 2.831], [4.615, 4.441, 2.831], [6.153, 7.105, 2.831], [1.538, 9.77, 2.831], [6.153, 1.776, 2.831], [1.538, 4.441, 2.831], [3.078, 7.103, 4.722], [4.616, 9.769, 4.708], [3.08, 1.775, 4.721], [4.619, 4.442, 4.722], [6.153, 7.104, 4.722], [1.54, 9.77, 4.721], [6.16, 1.777, 4.72], [1.542, 4.441, 4.711], [4.616, 6.215, 5.362], [6.147, 8.884, 5.339], [4.623, 0.881, 5.34], [6.164, 3.556, 5.346], [1.539, 6.207, 5.347], [3.085, 8.882, 5.341], [1.542, 0.887, 5.358], [3.076, 3.555, 5.344], [4.633, 0.876, 7.222], [3.08, 3.558, 7.228], [6.148, 8.879, 7.222], [0.017, 3.562, 7.232], [3.083, 8.878, 7.226], [1.535, 6.21, 7.236], [1.548, 0.886, 7.252], [4.616, 6.217, 7.259], [4.629, 2.66, 7.788], [1.532, 7.992, 7.781], [3.095, -0.0, 7.856], [1.552, 2.665, 7.88], [0.014, 10.648, 7.881], [4.617, 7.989, 7.883], [3.078, 5.327, 7.888], [6.149, 5.329, 7.898], [4.651, 2.677, 9.642], [1.521, 7.989, 9.644], [3.126, 10.623, 9.747], [1.577, 2.709, 9.781], [6.16, 10.612, 9.793], [4.587, 8.02, 9.797], [3.052, 5.319, 9.801], [0.023, 5.335, 9.818], [3.004, 8.854, 10.32], [4.657, 0.93, 10.366], [1.531, 6.286, 10.368], [6.146, 3.538, 10.387], [3.159, 3.528, 10.392], [1.584, 0.874, 10.416], [0.037, 8.844, 10.403], [4.584, 6.233, 10.505], [3.237, 1.772, 11.807], [0.045, 1.824, 11.825], [1.647, 9.724, 11.979], [4.702, 4.347, 11.98], [6.024, 7.302, 12.064], [2.831, 6.943, 12.071], [3.878, 9.009, 12.997], [0.768, 5.188, 13.01], [1.654, 1.093, 13.638], [4.71, 2.412, 13.665], [2.41, 3.634, 13.832], [5.475, 10.573, 13.849], [0.665, 8.521, 14.017], [3.726, 5.7, 14.006], [2.511, 9.776, 15.001], [5.595, 4.386, 14.969], [4.602, 7.712, 15.083], [1.517, 6.509, 15.039], [0.356, 1.744, 15.65], [3.419, 1.751, 15.659], [4.769, 10.442, 16.082], [1.701, 3.708, 16.062], [0.46, 8.993, 16.734], [3.547, 5.19, 16.686], [5.842, 6.401, 16.689], [2.759, 7.784, 16.696], [4.77, 3.072, 17.17], [1.708, 0.429, 17.18], [3.521, 9.708, 18.039], [0.445, 4.467, 17.962], [2.492, 2.468, 18.299], [5.606, 1.025, 18.253], [4.465, 7.092, 18.628], [1.402, 7.073, 18.604], [2.747, 5.089, 18.995], [5.864, 9.06, 19.079], [4.555, 3.654, 19.796], [1.423, 10.523, 20.005], [3.761, 1.04, 19.824], [0.601, 2.386, 19.959]]}}], "run_times": ["structure search with the learned potential PET-MAD (200 atoms): 784 s on 16 vCPUs (AMD EPYC).", "r²SCAN relaxation in our DFT code (200 atoms): 431 s on 16 vCPUs (Intel Xeon).", "r²SCAN single point in our DFT code (200 atoms): 1,465 s on 16 vCPUs (Intel Xeon)."]}